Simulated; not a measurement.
{"formula": "La12Cu5Al", "space_group": "Immm", "property": "magnetic ground state among collinear orders", "method": {"name": "r²SCAN", "program": "dft", "known_error": "On metals with no moment on V to Ni or in an f shell in our tests, it told rightly whether a magnet has a net moment or is an antiferromagnet in 4 of 7, gave moments to 7 of 18 that have no magnetic order, and made weak magnets' moments several times too large. Its competing phases and elements may have used any of our builds. Put on one zero, their energies agreed within 0.13 meV per atom in nine of ten, but about one magnetic run in fifty ended in another state."}, "values": {"magnetic_order": "none", "kind_of_order_is_decided_in_this_method": true, "net_moment_μB_per_formula_unit": 0.0}, "structure": {"cell": {"a": 9.558, "b": 10.375, "c": 10.795}, "sites": [["La", "8l", 0, 0.1803, 0.2325], ["La", "8m", 0.3096, 0, 0.3333], ["La", "8n", 0.2842, 0.1731, 0], ["Cu", "2a", 0, 0, 0], ["Cu", "4g", 0, 0.3391, 0], ["Cu", "4j", 0.5, 0, 0.1181], ["Al", "2c", 0.5, 0.5, 0]], "relaxed_in": "r²SCAN", "starting_structure": "a calculated one from the Alexandria database"}, "ground_state": {"method": "r²SCAN", "program": "dft", "energy_above_hull_meV_per_atom": 41}, "notes_on_the_results": {"notes": ["No lower state came from starting with parallel or opposed spins. The first, coarse run had moments, which died in the relaxation."]}}